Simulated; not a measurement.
{"formula": "Sc2Fe2C3", "space_group": "C2/m", "property": "orbital make-up of the electronic states", "method": {"name": "r²SCAN, with Löwdin's projections of the states", "program": "our DFT code", "known_error": "In our tests on 61 crystals, our DFT code and VASP agreed within 0.05 eV on a centre and 1 point on a share nine times in ten, but another choice of orbitals often changes a share by 10 to 60% of itself, and typically moves a centre by 0.1 eV, or by 0.3 for an early metal's d and 0.7 for a metal's p."}, "notes": ["Our DFT code projects the states on free atoms' orbitals, made orthogonal by Löwdin's method, and our own script averages over energy, so counts and shares are approximate.", "A shell's centre is the mean energy of the middle 80% of its filled states, over all its element's atoms, and its marks are the means around their 10% and 90% points. Its count includes its share of the bonds, so a formally empty shell has one too.", "Energies are from the Fermi level, and states are counted down to −12 eV, or −17 for Sc 3d and C 2p. A shell may have gaps between its marks, so its centre is a mean and needn't be a level. Weight in a distant band can pull a mark far out, and the centre too.", "Densities of states are of both spins, and are converged to about 5%, except beside narrow peaks and in dips. Those at the Fermi level are averaged over about 0.1 eV, so beside a steep edge they take in its tail.", "The rest of the states lies in shells that aren't named, such as most elements' outer s, or in no orbital, as between the atoms. Most metals' empty p shells aren't projected on, so their neighbours' counts and shares take in part of that weight.", "The d shell of Sc is wide enough to take in part of the neighbours' states, so its weight in the filled states and at the Fermi level can be too high.", "The remaining notes are on the crystal's structure and ground state.", "r²SCAN puts the magnetic metals Cr, Fe and Co too low in energy beside many of their compounds, so one that has been made can seem unstable, most of all where that element is among its competing phases.", "r²SCAN can give a metal moments that are too large, or that the real one lacks, and can choose the wrong order."], "caution": "The crystal's structure or ground state is in some doubt; see the notes after the results.", "values": {"filled_shells": {"Sc 3d": {"electrons_per_atom": 1.8, "centre_eV": null, "lower_mark_eV": null, "upper_mark_eV": -0.4}, "Fe 3d": {"electrons_per_atom": 6.6, "centre_eV": -3.08, "lower_mark_eV": -5.8, "upper_mark_eV": -0.7}, "C 2p": {"electrons_per_atom": 3.4, "centre_eV": -3.94, "lower_mark_eV": -5.7, "upper_mark_eV": -1.4}}, "states_at_the_fermi_level_per_eV_per_atom": 0.33, "mean_states_per_eV_per_atom_in_ranges_from_the_fermi_level": {"−1.5 to 0 eV": 0.55, "−0.3 to 0 eV": 0.5, "0 to 0.3 eV": 0.29, "0 to 1.5 eV": 0.5}, "shares_at_the_fermi_level_percent": {"Fe 3d": 46, "Sc 3d": 30, "C 2p": 18, "the rest": 6}, "states_at_the_fermi_level_per_eV_per_atom_of_its_element": {"Sc 3d": 0.35, "Fe 3d": 0.54, "C 2p": 0.14}}, "structure": {"cell": {"a": 10.084, "b": 3.248, "c": 5.182, "beta": 107.7}, "sites": [["Sc", "4i", 0.3856, 0, 0.6919], ["Fe", "4i", 0.1516, 0, 0.8759], ["C", "2a", 0, 0, 0], ["C", "4i", 0.2837, 0, 0.2418]], "relaxed_in": "r²SCAN", "starting_structure": "a calculated one from the Alexandria database"}, "ground_state": {"method": "r²SCAN", "program": "our DFT code", "energy_above_hull_meV_per_atom": 106, "magnetic_order": "antiferromagnetic"}, "notes_on_the_results": {"notes": ["Part of Sc 3d lies far down, among the s bands, which pull its lower mark down to −8.8 eV, and can pull its centre too, which comes out at −2.81 eV, so neither is given as a value.", "Within 1.5 eV of the Fermi level the density of states, per eV and atom and averaged over about 0.1 eV, is highest (0.75) at +1.45 eV. Within 1.5 eV of the Fermi level it is lowest (0.29) at +0.10 eV.", "The remaining notes are on the crystal's structure and ground state.", "In its magnetic order, a distortion shifts atoms by up to 0.02 Å, which is averaged out in the structure that is given."]}, "run_times": {"this_property": ["Our DFT code, r²SCAN single point with density of states (28 atoms, 168 k-points, 910-point k-mesh for the density of states, spin-polarised): 4.7 min on 16 vCPUs (Intel Xeon)."]}}